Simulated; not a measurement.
{"material": "amorphous Si₉₁Zr₉ oxynitride with 50% N", "nominal_atomic_percent": {"N": 30.77, "O": 30.77, "Si": 35.0, "Zr": 3.46}, "how_its_cells_were_made": "The learned potential PET-MAD-S 1.6 cooled 6 melts of about 101 atoms (starting temperature 3600 to 4100 K) at 79 to 91 K/ps, with its pressure corrected to DFT's, to 45% of their starting temperature, and then to 300 K in a few ps. VASP, in r²SCAN+rVV10 without spin, then relaxed each glass's atoms and volume at 0 K. Springs kept the hot anions from pairing. So fast a quench leaves more disorder than a real glass has, and the composition may really crystallise or unmix.", "cell": "Number 4 of 6. One cell's values scatter about the glass's.", "atoms_in_the_cell": {"N": 32, "O": 32, "Si": 36, "Zr": 4}, "structure": {"method": "A learned potential's quench, last relaxed in r²SCAN+rVV10 by our DFT code.", "cubic_cell_side_angstrom": 10.971, "positions_angstrom": {"N": [[10.04, 5.93, 9.57], [8.75, 8.12, 2.9], [3.94, 6.34, 7.21], [8.51, 8.11, 9.01], [3.39, 4.12, 6.09], [4.98, 10.93, 4.38], [1.32, 10.21, 10.64], [6.53, 0.61, 1.81], [10.15, 3.23, 9.13], [1.18, 2.25, 10.9], [9.1, 9.15, 6.15], [3.91, 10.03, 6.53], [7.8, 4.93, 4.57], [9.54, 2.8, 3.72], [0.68, 9.24, 2.3], [6.12, 7.1, 10.07], [10.63, 7.13, 6.97], [5.92, 9.12, 2.42], [0.12, 2.28, 6.42], [3.18, 8.99, 9.18], [8.29, 2.81, 6.16], [7.83, 4.05, 10.23], [6.14, 8.63, 7.91], [2.94, 1.47, 5.81], [1.57, 10.91, 7.82], [4.18, 9.89, 0.77], [9.36, 2.3, 0.79], [7.15, 0.25, 6.67], [6.0, 2.59, 10.95], [1.78, 2.55, 8.27], [7.5, 10.06, 4.22], [3.45, 2.64, 1.71]], "O": [[10.69, 9.27, 8.53], [4.48, 7.16, 1.33], [0.72, 2.0, 2.49], [1.94, 8.41, 6.85], [9.56, 0.55, 5.19], [1.99, 7.79, 0.34], [10.39, 8.28, 0.11], [6.54, 7.73, 4.9], [9.73, 0.24, 2.56], [6.87, 6.56, 2.86], [6.84, 2.4, 8.29], [5.68, 2.43, 5.83], [0.68, 8.38, 4.59], [3.37, 0.76, 9.9], [0.67, 4.8, 7.58], [2.05, 6.35, 5.3], [4.25, 2.59, 7.91], [8.52, 4.92, 7.68], [3.67, 6.24, 9.99], [5.02, 4.84, 0.73], [3.48, 3.39, 10.17], [3.23, 8.43, 3.13], [4.76, 5.87, 4.5], [8.36, 6.81, 0.54], [6.53, 5.52, 6.35], [1.53, 6.72, 8.93], [2.17, 10.44, 4.32], [10.36, 0.7, 9.55], [5.5, 4.62, 8.87], [9.33, 5.35, 2.48], [6.72, 9.78, 10.54], [7.46, 3.6, 2.14]], "Si": [[5.0, 6.32, 0.07], [0.28, 3.24, 7.84], [9.69, 2.19, 5.36], [9.34, 7.32, 10.31], [1.89, 2.34, 1.47], [6.86, 8.52, 9.46], [2.49, 2.12, 9.76], [6.41, 6.04, 4.57], [0.8, 8.9, 0.66], [7.16, 8.44, 3.48], [7.86, 4.49, 6.23], [6.19, 10.83, 3.27], [0.47, 10.53, 9.14], [8.41, 6.65, 2.13], [8.34, 10.55, 5.72], [7.65, 2.97, 0.65], [10.03, 1.8, 2.36], [0.18, 6.18, 8.29], [8.54, 4.13, 3.25], [1.63, 1.41, 6.91], [10.45, 2.1, 10.4], [1.81, 9.09, 3.52], [3.07, 10.21, 10.44], [5.95, 10.31, 0.9], [1.05, 7.48, 5.95], [9.6, 8.48, 7.59], [9.08, 4.54, 9.21], [4.52, 3.29, 0.58], [6.94, 1.9, 6.76], [2.72, 9.58, 7.6], [3.56, 5.72, 5.66], [4.33, 8.61, 1.94], [6.41, 3.4, 9.47], [2.61, 7.49, 9.82], [3.51, 0.0, 5.14], [4.12, 2.63, 6.29]], "Zr": [[5.74, 6.59, 7.99], [5.85, 9.59, 6.17], [3.46, 4.46, 8.21], [9.95, 9.57, 3.63]]}}, "density": {"method": "The volume that VASP's r²SCAN+rVV10 gave after the learned potential's quench.", "known_error": "It was 4% from the measured density (root mean square) in 45 oxide glasses and dense films.", "g_per_cm3": 2.94}, "thermal_conductivity": {"method": "Calculated by the harmonic theory of Allen and Feldman, in r²SCAN+rVV10 without spin, by our plane-wave PAW DFT code. That relaxed the cell's atoms again at its volume, to 0.003 eV/Å, and found its force constants by perturbation theory, at 500 eV and Γ. They were interpolated to 4×4×4 wavevectors, with the long-ranged forces of the Born charges. A mode's diffusivity sums its couplings to the others by the heat flux, and we gave that sum's delta function a Gaussian's standard deviation of 1.6 meV, which is four spacings of the lower half of the modes. The modes have Bose–Einstein statistics, and the structure is frozen at every temperature. Anharmonicity, the long free paths of sound waves, any electrons' heat and a film's interfaces are left out.", "known_error": "It usually reads low, and it failed its check on films. For about 55 bulk oxide glasses at room temperature, it gave a median 0.8 of the measured value, and 0.65 to 1.1 for eight in ten. About a quarter of those were measured as diffusivities, which we multiplied by our own heat capacities. For 19 oxide and nitride films the median was 0.8 too, but that range was 0.5 to 1.6, and it predicted the changes between one laboratory's films no better than assuming none. In–Zn and In–Ga–Zn oxides read 0.45 to 0.75, and no oxide of Hf or Zr could be checked. Other temperatures are nearly unchecked, and the cold values can be much lower still, as Si₃N₄'s was at 100 K.", "at_300_k_w_per_m_k": 0.957, "along_x_y_and_z_at_300_k_w_per_m_k": [0.946, 0.93, 0.994], "by_temperature_w_per_m_k": {"100 K": 0.393, "150 K": 0.597, "200 K": 0.751, "250 K": 0.867, "300 K": 0.957, "400 K": 1.08, "500 K": 1.16, "600 K": 1.21}}, "dielectric_response": {"method": "Perturbation theory in r²SCAN+rVV10 by our DFT code, on a shifted 2×2×2 mesh, with the ions' part from the harmonic modes at Γ. One soft mode can dominate that part in a cell.", "known_error": "These weren't themselves checked against measurements. In 356 oxide cells both constants were a median 2% above those of a method in VASP, whose static constant erred by about 25% against measured oxides. That one was 1.6 to 1.8 times too high for five of nine films with much La or Zr, and only 0.4 to 0.6 of the four highest measured constants, those of Nb₂O₅, SrTa₂O₆, LaLuO₃ and a bismuth borate.", "electronic_dielectric_constant": 3.3, "static_dielectric_constant": 7.48, "mean_born_charges_e": {"N": -2.27, "O": -1.93, "Si": 3.26, "Zr": 4.23}}, "run_times": ["r²SCAN+rVV10 relaxation, perturbation theory with a field and Allen–Feldman sums in our DFT code (104 atoms): 484 s on 16 vCPUs (AMD EPYC)."]}